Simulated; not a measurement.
{"formula": "RbTl3Mn2Cl9", "space_group": "P-3m1", "property": "magnetic ground state among collinear orders", "method": {"name": "r²SCAN+U+rVV10 (U = 1.7 eV on Mn)", "program": "dft", "known_error": "On oxides and halides with a U in our tests, it told rightly whether a magnet has a net moment or is an antiferromagnet in 158 of 184, missed measured ordered moments by 0.3 μB on average, and gave an order to 10 of 11 that really have none. Its competing phases and elements may have used any of our builds. Put on one zero, their energies agreed within 0.13 meV per atom in nine of ten, but about one magnetic run in fifty ended in another state."}, "notes": ["The moments are spins alone, and a site's is that within a sphere whose radius is about 0.4 of its atom's shortest bond.", "The values with spin–orbit coupling rest on a further run, with no atom moved and the spins started along c. All the others leave it out.", "The polarisation is averaged over about 0.1 eV."], "caution": "Some of these results are doubtful; see the notes after them.", "structure": {"cell": {"a": 6.968, "c": 10.555}, "sites": [["Rb", "1a", 0, 0, 0], ["Tl", "1b", 0, 0, 0.5], ["Tl", "2d", "1/3", "2/3", 0.2594], ["Mn", "2d", "1/3", "2/3", 0.6494], ["Cl", "3f", 0.5, 0, 0.5], ["Cl", "6i", 0.1661, 0.8339, 0.7653]], "relaxed_in": "r²SCAN+U+rVV10 (U = 1.7 eV on Mn)", "starting_structure": "a calculated one from the Alexandria database"}, "values": {"magnetic_order": "ferromagnetic", "kind_of_order_is_decided_in_this_method": false, "net_moment_μB_per_formula_unit": 9.0, "magnetisation_T": 0.24, "site_moments_μB": {"Mn": 4.14}, "spin_polarisation_at_fermi_level_percent": 100, "whole_band_gap_of_the_insulating_spin_eV": 4.2, "with_spin_orbit": {"sizes_of_spin_moments_μB": {"Mn": 4.13}, "net_spin_moment_μB_per_formula_unit": 9.0}, "without_it_on_the_same_k_points": {"sizes_of_spin_moments_μB": {"Mn": 4.14}, "net_spin_moment_μB_per_formula_unit": 9.0}, "list_of_orders": [{"order": "parallel spins", "energy_meV_per_magnetic_atom": 0}, {"order": "spins opposed in none of the Mn–Mn pairs at 5.11 Å and all at 8.42 Å", "energy_meV_per_magnetic_atom": 0.1}, {"order": "spins opposed in 1/6 of the Mn–Mn pairs at 5.11 Å and 1/3 at 8.42 Å", "energy_meV_per_magnetic_atom": 30}, {"order": "spins opposed in 1/3 of the Mn–Mn pairs at 5.11 Å and 2/3 at 8.42 Å", "energy_meV_per_magnetic_atom": 69}, {"order": "spins opposed in all of the Mn–Mn pairs at 5.11 Å and none at 8.42 Å", "energy_meV_per_magnetic_atom": 166}]}, "ground_state": {"method": "r²SCAN+U+rVV10", "program": "dft", "energy_above_hull_meV_per_atom": 86}, "notes_on_the_results": {"notes": ["By their coarse meshes of k-points, the list's energies can be several meV off.", "The magnetic order is undecided, since the lowest states are too close to rank with confidence. One of them has opposed spins and no net moment, and the values are for another. The pairs that Cl bridges at over 140° are Mn–Cl–Mn at 5.11 Å (180°).", "This is the lowest state found from nine collinear starts. The list's distances and energies, per Mn, are from rougher runs with fewer k-points, on the structure relaxed from parallel spins. With the full k-points, and relaxed only where that promised a gain, the best other state lies 0.2 meV per Mn higher. The list leaves out further states, from +70 up.", "The Mn ions lie on a symmetry axis and, by a rough count from the net moment, may have their d level partly filled, and no run started from a Jahn–Teller distortion that alternates from ion to ion. So r²SCAN+U+rVV10 could have missed a gap that needs such a distortion, or an order of the orbitals or charges.", "The electrons with a U may settle in several states, and this is the lowest that a search found in this cell.", "The ground state's Fermi level lies about 0.2 eV below a gap of about 2.9 eV, with 1 hole between them for every 15 atoms. It is a half-metal, with its gap in the minority spin.", "The crystal comes out as a metal with its U, which suits insulators: a U favours moments, and an order of charges or orbitals that would open a gap can be missed."]}}